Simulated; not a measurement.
{"formula": "LaCo4Ga", "space_group": "P6/mmm", "property": "relaxed structure and formation energy", "method": {"name": "r²SCAN", "program": "dft", "known_error": "On magnetic metals in our tests, it missed measured formation enthalpies by 0.08 eV per atom and volumes by 2% on average. Its competing phases and elements may have used any of our builds. Put on one zero, their energies agreed within 0.13 meV per atom in nine of ten, but about one magnetic run in fifty ended in another state."}, "notes": ["A learned potential took the relaxation's first steps, and DFT finished it. No distortion of lower symmetry was looked for, except any that an order of spins or orbitals brings, so the crystal may be unstable against one.", "The hull is built from a list of measured and predicted phases of these elements, in the same method. Most of those were relaxed by a learned potential and then loosely by DFT, which in a few left the potential's cell as it was.", "In our tests the cohesive energies of 22 transition metals missed by 0.4 eV per atom on average, and a compound carries its elements' errors in proportion.", "The states at the Fermi level are averaged over about 0.1 eV.", "A label such as La1 counts that element's sites, in the structure's order.", "The formation energy is relative to double hcp La, ferromagnetic fcc Co (lower in r²SCAN than its usual form) and α-Ga.", "r²SCAN puts the magnetic metals Cr, Fe and Co too low in energy beside many of their compounds, so one that has been made can seem unstable, most of all where that element is among its competing phases. In our tests, the formation energies of CoSb, Co₂P, Zr₂Co, HfCo₂, FeGe, FeSi and Cr₃Si lay about 0.1 to 0.2 eV per atom above measured ones, but those of Pt's alloys with Cr or Fe (CrPt₃, FePt, FePt₃ and Fe₃Pt) lay about as far below.", "r²SCAN can give a metal moments that are too large, or that the real one lacks, and can choose the wrong order."], "caution": "Some of these results are doubtful; see the notes after them.", "values": {"formation_energy_eV_per_atom": -0.134, "energy_above_hull_meV_per_atom": 96, "cohesive_energy_eV_per_atom": 4.41, "band_gap_eV": 0.0, "states_at_fermi_level_per_eV_per_atom": 0.71, "unenhanced_sommerfeld_coefficient_mJ_per_K2_per_mol_of_atoms": 1.68, "density_g_per_cm3": 8.06, "volume_Å3_per_atom": 15.26, "magnetic_order": "antiferromagnetic", "kind_of_order_is_decided_in_this_method": true, "net_moment_μB_per_formula_unit": 0.0, "dimensions_of_bonding": 3, "is_polar": false, "nearest_neighbours_Å": {"Co–Co": 2.43, "Co–Ga": 2.6, "La–Co": 2.8}, "neighbours": {"La1": "18 Co (6 at 2.80 and 12 at 3.23 Å) and 2 La at 3.96 Å", "La2": "12 Co (6 at 3.08 and 6 at 3.27 Å), 6 Ga at 3.25 Å and 2 La at 3.96 Å", "Co1": "6 Co (4 at 2.43 and 2 at 2.80 Å), 2 Ga at 2.60 Å and 3 La (1 at 2.80 and 2 at 3.08 Å)", "Co2": "6 Co (4 at 2.43 and 2 at 2.56 Å), 2 Ga at 2.60 Å and 4 La (2 at 3.23 and 2 at 3.27 Å) [icosahedron]", "Ga": "8 Co at 2.60 Å and 4 La at 3.25 Å [distorted icosahedron]"}, "shortest_distances_of_other_pairs_Å": {"Ga–Ga": 3.96}, "lowest_mixture_of_other_formulas": [{"formula": "Co", "share_of_atoms": 0.667}, {"formula": "LaGa", "space_group": "Cmcm", "share_of_atoms": 0.333, "formation_energy_eV_per_atom": -0.69, "structure_is_from": "the Materials Project"}], "energy_above_that_mixture_meV_per_atom": 96}, "structure": {"cell": {"a": 8.954, "c": 3.956}, "sites": [["La", "1a", 0, 0, 0], ["La", "2c", "1/3", "2/3", 0], ["Co", "6j", 0.3122, 0, 0], ["Co", "6m", 0.165, 0.33, 0.5], ["Ga", "3g", 0.5, 0, 0.5]], "relaxed_in": "r²SCAN", "before_relaxation": {"source": "a guess, made by putting other elements into another crystal's structure, and relaxing or resizing it with learned potentials", "space_group": "P6/mmm", "cell": {"a": 9.003, "c": 3.959}, "sites": [["La", "1a", 0, 0, 0], ["La", "2c", "1/3", "2/3", 0], ["Co", "6j", 0.3084, 0, 0], ["Co", "6m", 0.1672, 0.3344, 0.5], ["Ga", "3g", 0.5, 0, 0.5]]}}, "notes_on_the_results": {"notes": ["Learned potentials relaxed some other structures of this formula and put them higher, and DFT didn't calculate them, so one may still be lower. The nearest is in space group P-6m2, and is estimated to lie about 50 meV per atom higher.", "The relaxed crystal is itself among the listed phases, one built by analogy with a form of TbCo₄Ga.", "In its magnetic order, a distortion strains the crystal by up to 0.2%, which is averaged out in the structure that is given."]}, "run_times": {"relaxation_and_ground_state": ["The learned potential PET-OMat, first guess at the structure, which DFT may not use (18 atoms): 15 s on 4 vCPUs (Intel Xeon).", "r²SCAN single point, 2 runs (18 atoms): 28 s (250 k-points, light settings) and 33 s (54 k-points, spin-polarised) on 4 vCPUs (Intel Xeon).", "r²SCAN single point, 46 runs (spin-polarised): from 12 s (18 atoms, 360 k-points, light settings) to 4.4 min (36 atoms, 234 k-points) on 16 vCPUs, summing to 64 min.", "r²SCAN relaxation, 4 runs (spin-polarised): from 46 s (18 atoms, 225 k-points, 6 steps) to 2.0 min (36 atoms, 80 k-points, 8 steps) on 16 vCPUs (Intel Xeon), summing to 5.3 min.", "r²SCAN single point, 2 runs (18 atoms, 250 k-points, spin-polarised, light settings): 5.5 to 6.3 min each on 16 vCPUs (Intel Xeon).", "r²SCAN single point, 6 runs (18 atoms, 250 k-points, spin-polarised, light settings): 7.4 to 10 min each on 32 vCPUs (Intel Xeon), summing to 53 min.", "r²SCAN single point, with its SCF unconverged, 3 runs (18 atoms, 250 k-points, spin-polarised, light settings): 7.0 to 13 min each on 16 vCPUs, summing to 34 min.", "r²SCAN single point with band energies (36 atoms, 234 k-points, bands at 108 k-points, spin-polarised): 3.5 min on 16 vCPUs (Intel Xeon).", "Together these used 60 vCPU-hours."]}}